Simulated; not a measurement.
{"formula": "Fe3B7O13I", "space_group": "R3c", "property": "effective masses", "method": {"name": "r²SCAN+U without spin–orbit coupling or phonons, as the bare bands' conductivity masses, averaged over each edge's carriers at 300 K", "program": "The DFT code and BoltzTraP2 26.3.1"}, "notes": ["A carrier's mass is the harmonic mean over directions.", "The distance to the next band is the least at one k-point, among the states within 0.1 eV of the edge.", "The masses are averaged over magnetic domains.", "The moments are held in their order, which a real crystal may have lost at 300 K. Another order, even of nearly the same energy, can halve or double a heavy mass.", "Values are capped at 50 mₑ. A heavier mass is only rough, and the interpolation's noise can make it far too light.", "These masses can depend strongly on the U, and with the same U two codes differed by a quarter in one of our tests. Real carriers in such a crystal may hop as small polarons, which are left out.", "Coordinates of k are in the reciprocal axes of the conventional cell.", "The remaining notes are on the crystal's structure and ground state.", "In our tests on oxides, the gap in r²SCAN with a U missed measured ones by 0.5 eV on average, and was about as often too wide as too narrow.", "r²SCAN+U can choose the wrong magnetic order, or give one to a crystal that really has none."], "caution": "Some of these results are doubtful; see the notes after them.", "structure": {"cell": {"a": 8.674, "c": 21.238}, "sites": [["Fe", "18b", 0.0216, 0.5107, 0], ["B", "6a", 0, 0, 0.1021], ["B", "18b", 0.0038, 0.5007, 0.2515], ["B", "18b", 0.0995, 0.2022, 0.4738], ["O", "6a", 0, 0, 0.4901], ["O", "18b", 0.0018, 0.1593, 0.6061], ["O", "18b", 0.0224, 0.2217, 0.9152], ["O", "18b", 0.0294, 0.4442, 0.6904], ["O", "18b", 0.0767, 0.379, 0.1316], ["I", "6a", 0, 0, 0.2568]], "relaxed_in": "r²SCAN+U (U = 2.5 eV on Fe)", "starting_structure": "a calculated one from the Materials Project"}, "values": {"electron_mass_mₑ": 32, "electron_masses_by_direction_mₑ": {"in the ab plane": 28, "along c": 42}, "electron_density_of_states_mass_mₑ": 14, "effective_density_of_conduction_states_at_300_K_per_cm3": 1.4e+21, "conduction_bottom_at": "Γ", "distance_to_the_next_conduction_band_of_its_spin_eV": 0.0, "hole_mass_mₑ": "over 50", "hole_masses_by_direction_mₑ": {"in the ab plane": "over 50", "along c": "over 50"}, "hole_density_of_states_mass_mₑ": 29, "effective_density_of_valence_states_at_300_K_per_cm3": 3.9e+21, "valence_top_at": "zone-boundary point k = (0.5, 0, 0.5)", "distance_to_the_next_valence_band_of_its_spin_eV": 0.0}, "ground_state": {"method": "r²SCAN+U", "program": "dft", "energy_above_hull_meV_per_atom": 0, "magnetic_order": "antiferromagnetic"}, "notes_on_the_results": {"notes": ["Holes, whose edge lies at the zone-boundary point k = (0.5, 0, 0.5): 54 mₑ in the ab plane and 340 along c, with a harmonic mean of 75. Their density-of-states mass, with all bands and valleys, is 28.9 mₑ. At the edge's own wavevector, the next band of its spin lies 0.05 eV lower. Among the states within 0.1 eV of the edge, that vertical distance falls to zero."], "on_the_method": {"known_error": "We have no test on magnets or on bands as narrow as its electrons' and holes', whose masses depend strongly on the functional and the U, and whose real carriers often hop as small polarons."}}, "run_times": {"this_property": ["r²SCAN+U single point with band energies, 4 runs (48 atoms, 108 k-points, spin-polarised): from 4.0 min (bands at 63 k-points) to 9.5 min (bands at 320 k-points) on 16 vCPUs (AMD EPYC), summing to 28 min.", "BoltzTraP2, band interpolation and Boltzmann transport (48 atoms, 24 bands, 229 irreducible k-points): 6 s on 4 vCPUs (AMD EPYC).", "Together these used 7.4 vCPU-hours."]}}